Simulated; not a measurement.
{"formula": "BaSr2", "space_group": "I4/mmm", "property": "Bader charges", "method": {"name": "r²SCAN, with Bader's analysis of the density", "program": "our DFT code", "known_error": "In our tests on over 100 crystals, our DFT code's and VASP's mean charges of an element differed by 0.01 e in the median, and by about 0.3 e at most, in perchlorates, where our DFT code's match a calculation with all the electrons."}, "notes": ["A Bader charge is not an oxidation state: in a salt it's usually smaller, and in an alloy it also counts how the atoms share the space.", "Our own script averages the atoms' charges, and gives any maximum of the density on a bond between two like atoms of a non-metal or metalloid to those atoms.", "Electrons between the atoms, as in an electride, count as an atom's unless the density has a maximum there."], "values": {"mean_charges_e": {"Ba": 0.42, "Sr": -0.21}, "mean_basin_volumes_Å3": {"Ba": 53.5, "Sr": 63.4}}, "structure": {"cell": {"a": 4.389, "c": 18.728}, "sites": [["Ba", "2a", 0, 0, 0], ["Sr", "4e", 0, 0, 0.3294]], "relaxed_in": "r²SCAN", "starting_structure": "a calculated one from the Alexandria database"}, "ground_state": {"method": "r²SCAN", "program": "our DFT code", "energy_above_hull_meV_per_atom": 38, "magnetic_order": "none"}, "notes_on_the_results": {"notes": ["The remaining notes are on the crystal's structure and ground state.", "The crystal lies 38 meV per atom above another structure of this formula, one built by analogy in space group C2/m."]}, "run_times": {"this_property": ["Our DFT code, r²SCAN single point with Bader charges (3 atoms, 1,152 k-points): 10 s on 4 vCPUs (Intel Xeon)."]}}